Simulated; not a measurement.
{"material": "amorphous Sb₅₂Ge₁₄S₂₅Te₉", "family": "selector and phase-change alloys", "design": {"base": "Sb", "second": "S", "second_percent": 25, "third": "Ge", "third_percent": 14, "fourth": "Te", "fourth_percent": 9}, "nominal_atomic_percent": {"Ge": 14.0, "S": 25.0, "Sb": 52.0, "Te": 9.0}, "method": "One cell of this glass, which learned potentials quenched from the melt and DFT then relaxed. One cell's values scatter about the glass's. The melts were cooled under a load, which was chosen to bring six trial glasses near their measured densities. So fast a quench leaves more disorder than a real glass has, and the composition may really crystallise or unmix. VASP then calculated the cells in r²SCAN+rVV10 at one k-point, without spin. A cell counts as relaxed if no force is over 0.15 eV/Å. A learned potential proposes how the ions follow a strain or a field, and directions in which it slides are pinned. That can leave one cell's modulus a fifth too high. The moduli are Voigt's averages, an upper bound. Neighbours are counted within 0.4 Å of the sum of their covalent radii but not across four-membered rings, and their means are over the atoms. The mean bond length averages each kind of bond's median. The formation energy is from the elements' crystals and molecules, whose runs had their own cutoff and k-meshes, with no correction. The electrons' responses are plain r²SCAN's. The spectrum is of independent electrons on a finer mesh, with the empty bands raised by HSE06's shift. Tauc's line is fitted where α is 100,000 to 400,000 per cm. The index is at 1550 nm, from that spectrum alone. The index leaves out the defects' absorption, below the Tauc gap or under 0.25 eV in r²SCAN. A nearly gapless cell's index can be a fifth from the others'.", "check_against_measurements": {"summary": "Against measurements on chalcogenide films and glasses, this method's mean error, and its root-mean-square error in a change, were: density 3% low and 4% (32 cases, and 1 with no value); Young's modulus 14% low and 20% (32 cases); index 7% high and 11% (18 cases); dielectric constant κ 4% high and 24% (8 cases, and 2 with no value); Tauc gap 22% low and 29% (27 cases). Over amorphous materials of all sorts, they were 1% high and 2% for 50 bond lengths, and 1% high and 13% for 53 coordination numbers. Between like materials the Tauc gap did no better than predicting no change. There were too few cases to judge dielectric constant κ. No formation energy or thermal conductivity was compared.", "properties": {"density": {"bar": "met", "least_change_taken_as_resolved": "10%"}, "Young's modulus": {"bar": "missed, with an error in a change of 20%, against a bar of 13% and 44% for predicting no change", "least_change_taken_as_resolved": "22%"}, "refractive index": {"bar": "missed, with an error in a change of 11%, against a bar of 3.5% and 22% for predicting no change", "least_change_taken_as_resolved": "13%"}, "mean bond length": {"bar": "missed, with an error in a change of 2.7% among films, against a bar of 2% and 22% for predicting no change", "least_change_taken_as_resolved": "4%"}, "mean coordination number": {"bar": "missed, with an error in a change of 13% (15% among films), against a bar of 10% and 69% for predicting no change", "least_change_taken_as_resolved": "17%"}}, "failed": {"Tauc gap, between like materials": "an error in a change of 29%, against a bar of 9% and 24% for predicting no change"}}, "atoms_in_the_cell": {"Ge": 14, "S": 25, "Sb": 52, "Te": 9}, "density_g_per_cm3": 5.163, "youngs_modulus_gpa": 28.956, "mean_coordination": 2.9, "mean_bond_length_angstrom": 2.673, "formation_energy_ev_per_atom": -0.023, "refractive_index": 4.669, "tauc_gap_ev": 0.58, "bulk_modulus_gpa": 20.802, "shear_modulus_gpa": 11.418, "hse06_gap_between_levels_at_gamma_ev": 0.853, "failures": ["It gave no response to a field. The electrons didn't reach self-consistency."], "structure_from_the_learned_potential": {"cubic_cell_side_angstrom": 14.31, "positions_angstrom": {"Ge": [[1.191, 10.364, 13.12], [2.921, 8.502, 5.257], [9.762, 8.292, 2.938], [5.055, 10.725, 11.041], [12.732, 12.753, 12.639], [13.133, 3.96, 0.374], [7.854, 11.074, 7.63], [0.789, 11.726, 6.845], [12.813, 2.713, 10.391], [0.813, 9.805, 5.246], [6.089, 5.273, 12.685], [13.318, 12.475, 10.25], [2.847, 6.347, 6.437], [4.906, 8.691, 8.197]], "S": [[6.106, 2.64, 6.888], [5.928, 1.32, 10.268], [6.128, 1.453, 3.587], [0.16, 9.589, 11.334], [14.196, 11.911, 14.146], [9.563, 10.324, 6.237], [9.215, 1.393, 4.347], [5.536, 12.087, 9.257], [4.15, 9.934, 6.511], [13.138, 6.024, 1.379], [2.251, 6.851, 13.144], [8.494, 8.706, 1.124], [4.189, 4.392, 11.889], [12.85, 12.134, 6.679], [12.817, 0.652, 13.163], [6.042, 6.26, 0.348], [6.669, 6.656, 11.049], [11.035, 3.322, 11.692], [3.891, 9.027, 10.167], [7.107, 8.998, 8.369], [11.042, 9.861, 11.825], [9.779, 5.997, 2.785], [7.911, 5.812, 7.491], [10.902, 13.513, 1.927], [4.477, 6.504, 7.992]], "Sb": [[4.6, 2.059, 12.775], [10.322, 11.978, 3.911], [11.454, 1.251, 3.159], [4.834, 0.015, 8.488], [6.51, 4.171, 1.709], [2.268, 5.517, 2.597], [13.683, 7.971, 8.232], [11.416, 6.601, 9.339], [12.774, 8.548, 5.16], [1.0, 1.482, 6.996], [2.169, 13.632, 5.529], [9.537, 6.983, 13.993], [11.539, 10.645, 9.459], [3.815, 3.408, 1.14], [9.445, 12.62, 9.211], [8.843, 8.291, 11.468], [5.532, 3.573, 9.16], [9.571, 13.947, 6.022], [13.766, 5.996, 4.401], [3.693, 1.44, 3.203], [12.572, 0.293, 6.818], [8.191, 4.597, 10.008], [0.903, 10.886, 2.858], [4.271, 7.605, 3.051], [1.923, 0.899, 12.193], [4.317, 9.544, 0.881], [3.773, 11.376, 3.039], [8.165, 8.62, 5.034], [12.355, 7.93, 14.31], [7.46, 11.819, 3.212], [8.328, 12.74, 11.903], [1.127, 7.281, 10.855], [11.929, 0.309, 9.618], [2.103, 0.249, 9.364], [7.105, 10.266, 12.734], [3.674, 4.373, 4.876], [0.417, 5.545, 7.223], [1.469, 11.757, 9.482], [10.456, 11.619, 13.493], [7.673, 0.214, 2.053], [1.613, 8.441, 0.571], [12.045, 3.977, 8.085], [8.088, 3.805, 6.046], [14.277, 13.465, 3.666], [6.178, 5.642, 4.176], [9.969, 6.933, 6.555], [0.613, 3.441, 11.866], [10.47, 1.382, 13.091], [3.456, 13.649, 1.331], [12.015, 9.586, 2.437], [0.625, 0.416, 1.16], [11.011, 4.944, 4.646]], "Te": [[10.538, 3.072, 1.139], [5.956, 13.638, 14.235], [3.309, 11.89, 12.618], [9.569, 2.479, 8.254], [1.925, 4.252, 9.552], [0.211, 2.901, 2.526], [6.682, 12.758, 5.775], [13.005, 6.088, 11.706], [7.688, 3.254, 12.684]]}}, "structure_relaxed_by_dft": {"cubic_cell_side_angstrom": 14.408, "positions_angstrom": {"Ge": [[1.324, 10.364, 13.24], [2.902, 8.505, 5.233], [9.831, 8.391, 2.995], [5.263, 10.608, 11.056], [12.866, 12.624, 12.587], [13.359, 4.015, 0.483], [7.228, 11.439, 8.197], [0.877, 11.824, 6.831], [12.951, 2.504, 10.569], [0.866, 9.929, 5.17], [6.11, 5.283, 12.717], [13.288, 12.32, 10.154], [2.805, 6.344, 6.376], [4.863, 8.685, 8.196]], "S": [[6.262, 2.717, 6.919], [5.635, 1.513, 10.119], [5.973, 1.562, 3.83], [0.288, 9.517, 11.489], [0.099, 12.082, 14.063], [9.733, 10.631, 6.171], [9.334, 1.593, 4.667], [5.501, 12.238, 9.53], [4.147, 9.924, 6.479], [13.118, 6.094, 1.424], [2.24, 6.807, 13.532], [8.551, 8.709, 1.156], [4.189, 4.446, 11.844], [13.007, 12.175, 6.701], [12.87, 0.448, 12.996], [6.078, 6.284, 0.298], [6.635, 6.745, 11.122], [11.071, 3.138, 11.674], [3.9, 9.06, 10.186], [7.048, 9.138, 8.378], [11.19, 9.691, 11.703], [9.888, 6.103, 2.954], [8.031, 5.936, 7.558], [10.297, 13.561, 0.993], [4.312, 6.523, 8.054]], "Sb": [[4.696, 2.094, 12.528], [10.268, 12.18, 4.29], [11.749, 0.607, 2.388], [4.312, 0.52, 8.107], [6.435, 4.234, 1.707], [2.277, 5.399, 2.566], [14.064, 7.951, 8.442], [11.788, 6.517, 9.548], [12.81, 8.914, 5.179], [1.826, 1.86, 7.139], [2.343, 13.785, 5.575], [9.689, 7.045, 14.118], [11.457, 10.518, 9.369], [3.755, 3.441, 1.019], [9.409, 12.592, 9.394], [9.024, 8.243, 11.487], [5.595, 3.816, 9.076], [9.778, 14.261, 6.306], [13.723, 6.354, 4.391], [3.635, 1.451, 3.109], [12.683, 0.252, 6.704], [8.237, 4.838, 9.99], [1.008, 11.144, 2.827], [4.216, 7.621, 3.005], [2.068, 0.697, 12.224], [4.37, 9.628, 0.851], [3.891, 11.556, 2.989], [8.333, 8.855, 5.176], [12.499, 8.031, 0.026], [7.46, 12.148, 3.584], [8.582, 12.632, 12.159], [1.227, 7.136, 10.976], [12.055, 0.174, 9.511], [1.834, 0.098, 9.464], [7.272, 10.137, 12.757], [3.689, 4.319, 4.911], [0.35, 5.608, 7.035], [1.417, 11.655, 9.481], [10.748, 11.441, 13.678], [7.706, 0.432, 2.425], [1.648, 8.514, 0.707], [12.37, 3.893, 8.305], [8.395, 3.657, 6.039], [14.404, 13.6, 3.903], [6.088, 5.741, 4.176], [10.031, 7.201, 6.824], [0.699, 3.267, 12.04], [10.507, 1.186, 13.14], [3.52, 13.766, 1.153], [12.038, 9.76, 2.47], [0.176, 0.682, 1.454], [11.096, 5.226, 4.913]], "Te": [[10.76, 2.927, 1.016], [6.134, 13.981, 0.156], [3.588, 11.747, 12.767], [9.725, 2.658, 8.406], [1.757, 4.143, 9.621], [14.319, 3.06, 2.962], [6.405, 12.933, 6.099], [13.232, 5.958, 11.962], [7.795, 3.341, 12.677]]}}, "run_times": ["melt and quench on a learned NEP in LAMMPS, and an anneal on PET-MAD-S 1.6, 6 runs (100 atoms): 1,363 to 1,459 s each on 4 vCPUs (AMD EPYC).", "r²SCAN+rVV10 relaxation in VASP, 6 runs (100 atoms): 721 to 1,658 s each on 16 vCPUs (AMD EPYC, Intel Xeon).", "r²SCAN response to a field in VASP, with no result, 3 runs: 110 to 7,072 s each on 16 vCPUs (AMD EPYC).", "r²SCAN+rVV10 elastic constants in VASP, 6 runs (100 atoms): 1,042 to 1,603 s each on 16 vCPUs (AMD EPYC).", "HSE06 levels in VASP, 4 runs (100 atoms): 162 to 249 s each on 16 vCPUs (AMD EPYC).", "r²SCAN optical spectrum in VASP, 4 runs (100 atoms): 510 to 1,048 s each on 16 vCPUs (AMD EPYC, Intel Xeon).", "r²SCAN response to a field in VASP (100 atoms): 3,343 s on 16 vCPUs (AMD EPYC).", "r²SCAN+rVV10 force constants in VASP (100 atoms): 749 s on 16 vCPUs (AMD EPYC)."]}